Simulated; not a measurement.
{"material": "amorphous SiO₂/largely crystalline HfO₂ with an oxide layer of 75% Sc and 25% Ta", "family": "dipole layers between amorphous silica and largely crystalline hafnia", "design": {"dopant": "Ta", "codopant": "Sc", "share": 75}, "added_cations_1e14_per_cm2": {"Sc": 5.44, "Ta": 1.81}, "method": "Learned potentials made this structure. NEP89 quenched the two films, and PET-MAD relaxed them, and then, with every mass set to 25 u, melted the middle of the stack at 5000 K, held it at 3200 K for 4.5 ps, cooled it to 1400 K in 9 ps and then to 100 K, and relaxed it. r²SCAN at 500 eV (PAW, Γ point, dipole correction) then relaxed it for up to 12 steps, towards 0.12 eV/Å. Atoms tagged 0 stayed where the potentials put them, and those tagged 2 moved as one body. The undoped stacks' and crystalline oxides' values were calculated beforehand in the DFT code, with the same PAW files. A threshold shift is the vacuum step of a blank, which is the same stack with a layer of HfO₂, less this stack's.", "check_against_measurements": "This method missed its check: for six elements, differences between mean shifts were 0.32 V off, where 0.25 was allowed and predicting no change gives 0.44. That supports a large change's direction, and not its size. The other quantities are unchecked. Measured with Sc alone, in other stacks: −0.05 V for a whole film of its oxide, with fixed charge taken out (Adachi et al., ECS Transactions 11(4), 157, 2007).", "limits": "There is no silicon channel, gate metal or fixed charge, and the layer was put at the interface by hand. The potentials have no explicit long-range electrostatics. PET-MAD's energies favour large dipoles more than r²SCAN's do, so it probably exaggerates differences between layers. The slab's free faces can set its gap. The melt's height is fixed by an assumed volume for each oxide, which the added thickness mostly repeats.", "note": "This is one small glass. Its step scatters from glass to glass by 0.6 to 1.2 V, depending on the layer, so only the mean of many is a prediction. A state's shares are as the DFT code divides it among the atoms, and another division would give other shares.", "zero_of_the_shifts": "The blank only adds HfO₂ to HfO₂, which should shift nothing, yet its vacuum step lies 0.26 ± 0.05 V from that of the stack with no layer, for an unknown cause. So the zero of these shifts is unsure by about that much, and those from the blank were mostly more negative than the measured ones. This layer's mean shift is negative from the blank and positive from the stack with no layer, so the calculation doesn't show which way it moves a threshold.", "threshold_shift_of_all_cells_V": {"mean": -0.131, "standard_error": 0.081, "cells": 126, "mean_from_the_stack_with_no_layer": 0.129}, "r2SCAN": {"vacuum_step_hafnia_less_silica_eV": -1.663, "slab_gap_eV": 3.939, "highest_filled_state_shares": {"Si": 0.02, "O": 0.94, "Hf": 0.0, "Sc": 0.03, "Ta": 0.0}, "lowest_empty_state_shares": {"Si": 0.0, "O": 0.34, "Hf": 0.1, "Sc": 0.18, "Ta": 0.38}, "threshold_shift_V": 1.042, "largest_force_left_eV_per_angstrom": 0.076, "dopants": {"Sc": {"effective_coordination_number": 4.53, "oxygen_bond_angstrom": 2.079, "share_of_its_oxygens_on_Si": 0.59, "share_of_its_oxygens_on_Hf": 0.41}, "Ta": {"effective_coordination_number": 5.77, "oxygen_bond_angstrom": 2.017, "share_of_its_oxygens_on_Si": 0.08, "share_of_its_oxygens_on_Hf": 0.85}}, "Si_O_Si_bridges": 41, "oxygens_on_one_Si": 14, "O_O_bonds": 0}, "structure_from_the_learned_potentials": {"cell_angstrom": [10.5, 10.5, 29.0], "elements": "Si O O Si Si O O O O Si O O O Si O Si O Si O O O O Si O Si Si Si Si O O Si O O O Si Si Si Si O O O O Si O O O Si O O O O O O O O Si O O O O O O O O O Si O Si O Si O Si O O O Hf O O Hf O Hf Hf Hf O O Hf Hf O Hf O O O Hf O Hf O O O O O Hf Hf O O Hf O Hf O O O O O O Hf Hf O O Hf O O O O O Hf O Hf O O O Hf O Hf O O O Hf Hf O O Hf O O O O O O O Sc O O Sc O O Ta Sc O Ta Sc O Sc O O O Sc O O", "tags": "0111101011101010110111000111001100110100100001010011111111011110001000012122112121212112222112111121222122111121111221221211222222122112121121211111111111111111111111", "positions_angstrom": [[6.169, 8.598, 8.508], [8.808, 10.059, 12.764], [10.022, 3.204, 9.66], [8.562, 10.056, 11.129], [8.633, 3.036, 13.196], [3.147, 6.063, 6.749], [3.5, 6.042, 11.307], [7.966, 6.501, 6.006], [5.322, 8.181, 9.808], [7.9, 6.07, 11.697], [0.612, 5.659, 14.625], [3.481, 0.656, 8.169], [8.611, 2.0, 14.431], [1.668, 5.991, 7.439], [9.025, 4.591, 16.45], [1.436, 3.488, 6.14], [4.039, 9.32, 11.702], [2.275, 1.113, 13.193], [7.749, 8.847, 8.699], [2.443, 4.618, 16.42], [4.858, 1.145, 10.2], [1.747, 10.295, 12.341], [9.06, 3.06, 6.486], [9.16, 4.525, 7.13], [2.323, 1.757, 8.356], [10.239, 4.099, 10.99], [6.032, 3.764, 12.256], [2.077, 6.366, 10.591], [2.502, 4.258, 5.127], [5.231, 5.897, 5.349], [8.664, 7.783, 9.464], [9.996, 3.094, 12.278], [0.892, 1.212, 8.878], [1.892, 6.64, 8.919], [5.542, 8.882, 11.244], [2.066, 5.766, 15.307], [6.396, 6.218, 6.493], [2.551, 8.907, 12.26], [6.425, 4.864, 7.43], [9.197, 1.808, 7.519], [8.964, 5.057, 11.108], [5.918, 7.503, 7.348], [6.14, 3.351, 6.853], [2.119, 2.193, 6.804], [5.834, 2.175, 7.923], [2.932, 2.795, 9.473], [3.899, 4.96, 5.776], [1.75, 7.822, 11.332], [10.445, 3.09, 5.545], [4.702, 3.563, 6.104], [8.437, 6.901, 13.007], [2.891, 2.079, 12.008], [1.029, 5.105, 10.928], [3.514, 0.866, 14.218], [6.464, 5.328, 11.936], [3.862, 2.341, 10.747], [4.95, 3.466, 11.118], [9.007, 0.8, 10.111], [7.493, 2.953, 5.97], [5.254, 4.074, 13.632], [5.918, 7.855, 12.445], [9.442, 8.774, 10.501], [0.55, 0.712, 18.136], [9.209, 6.753, 8.337], [0.376, 6.528, 6.518], [5.028, 0.92, 8.587], [7.635, 7.001, 10.425], [9.854, 1.72, 9.001], [5.696, 10.062, 8.087], [9.309, 6.097, 6.888], [1.32, 4.409, 7.5], [1.871, 8.664, 15.276], [7.416, 10.128, 22.056], [7.391, 8.692, 18.157], [2.162, 2.393, 23.821], [5.666, 3.764, 22.346], [5.626, 2.107, 15.888], [0.46, 8.792, 18.18], [3.918, 6.348, 23.449], [1.99, 8.787, 20.171], [2.166, 3.763, 22.348], [5.691, 9.984, 18.555], [9.165, 9.014, 22.348], [5.776, 8.743, 20.21], [5.668, 5.202, 23.872], [7.502, 7.387, 19.782], [0.384, 7.392, 19.691], [7.414, 7.602, 21.864], [0.418, 6.349, 23.449], [0.413, 7.601, 21.864], [9.165, 7.644, 23.822], [3.326, 5.508, 14.332], [4.043, 7.39, 19.771], [5.667, 10.453, 23.871], [1.974, 4.658, 18.407], [2.254, 0.901, 19.873], [9.114, 3.451, 20.178], [9.132, 0.936, 19.74], [2.163, 7.643, 23.824], [5.598, 0.973, 19.977], [2.165, 9.013, 22.35], [7.417, 6.349, 23.448], [3.91, 7.601, 21.865], [9.16, 6.194, 19.993], [0.416, 1.1, 23.446], [0.416, 10.127, 22.058], [0.402, 2.049, 19.738], [4.868, 6.839, 17.911], [2.152, 3.439, 20.147], [7.436, 6.119, 18.11], [0.412, 2.351, 21.862], [2.736, 8.419, 13.84], [7.248, 0.82, 18.066], [9.196, 10.102, 18.165], [9.174, 4.761, 18.453], [9.166, 10.452, 23.872], [3.909, 2.351, 21.862], [7.381, 2.106, 19.755], [0.417, 4.878, 22.059], [2.166, 10.452, 23.872], [0.346, 3.425, 18.287], [5.663, 2.394, 23.817], [3.912, 0.894, 17.932], [5.776, 4.849, 18.517], [2.168, 5.201, 23.873], [3.916, 1.1, 23.447], [9.163, 2.394, 23.818], [3.916, 4.878, 22.058], [5.663, 7.644, 23.82], [9.166, 3.765, 22.346], [5.776, 5.16, 16.391], [7.416, 1.101, 23.445], [3.915, 10.127, 22.058], [3.824, 9.04, 18.617], [5.707, 6.154, 20.112], [5.665, 9.015, 22.347], [3.946, 2.193, 19.669], [7.411, 2.353, 21.861], [5.551, 9.284, 16.503], [9.189, 5.805, 14.966], [9.167, 5.203, 23.872], [0.358, 5.957, 18.186], [7.417, 4.88, 22.056], [2.387, 6.25, 19.625], [5.655, 7.28, 14.788], [3.978, 3.8, 18.306], [7.289, 2.757, 12.266], [7.344, 8.296, 13.809], [0.978, 1.513, 14.046], [8.346, 4.497, 13.801], [9.96, 0.304, 14.421], [6.882, 9.848, 11.135], [5.704, 3.473, 20.18], [6.217, 7.318, 16.55], [4.614, 6.176, 12.951], [2.106, 7.23, 16.026], [2.093, 9.986, 18.488], [4.55, 3.967, 15.492], [9.18, 8.727, 20.115], [7.59, 2.022, 16.318], [7.377, 3.425, 18.172], [8.948, 0.306, 16.298], [8.025, 7.428, 15.63], [4.287, 0.413, 15.922], [2.487, 9.758, 16.384], [0.37, 9.067, 14.914]]}, "structure_after_r2SCAN": {"cell_angstrom": [10.5, 10.5, 29.0], "elements": "Si O O Si Si O O O O Si O O O Si O Si O Si O O O O Si O Si Si Si Si O O Si O O O Si Si Si Si O O O O Si O O O Si O O O O O O O O Si O O O O O O O O O Si O Si O Si O Si O O O Hf O O Hf O Hf Hf Hf O O Hf Hf O Hf O O O Hf O Hf O O O O O Hf Hf O O Hf O Hf O O O O O O Hf Hf O O Hf O O O O O Hf O Hf O O O Hf O Hf O O O Hf Hf O O Hf O O O O O O O Sc O O Sc O O Ta Sc O Ta Sc O Sc O O O Sc O O", "tags": "0111101011101010110111000111001100110100100001010011111111011110001000012122112121212112222112111121222122111121111221221211222222122112121121211111111111111111111111", "positions_angstrom": [[6.169, 8.598, 8.508], [8.817, 9.942, 12.71], [10.071, 3.226, 9.567], [8.582, 10.04, 11.071], [8.763, 2.976, 13.007], [3.147, 6.063, 6.749], [3.625, 6.086, 11.199], [7.966, 6.501, 6.006], [5.35, 8.167, 9.809], [8.023, 6.027, 11.591], [0.816, 5.562, 14.323], [3.481, 0.656, 8.169], [8.743, 1.907, 14.208], [1.668, 5.991, 7.439], [9.275, 4.513, 16.169], [1.436, 3.488, 6.14], [4.097, 9.405, 11.613], [2.373, 1.127, 13.105], [7.749, 8.847, 8.699], [2.602, 4.455, 16.139], [4.869, 1.155, 10.192], [1.802, 10.292, 12.291], [9.06, 3.06, 6.486], [9.16, 4.525, 7.13], [2.323, 1.757, 8.356], [10.38, 4.098, 10.886], [6.171, 3.695, 12.088], [2.17, 6.367, 10.55], [2.502, 4.258, 5.127], [5.231, 5.897, 5.349], [8.68, 7.791, 9.435], [10.15, 3.059, 12.141], [0.892, 1.212, 8.878], [1.892, 6.64, 8.919], [5.592, 8.934, 11.203], [2.248, 5.638, 15.052], [6.396, 6.218, 6.493], [2.638, 8.916, 12.161], [6.425, 4.864, 7.43], [9.197, 1.808, 7.519], [9.137, 5.102, 10.974], [5.918, 7.503, 7.348], [6.14, 3.351, 6.853], [2.119, 2.193, 6.804], [5.834, 2.175, 7.923], [2.957, 2.828, 9.422], [3.899, 4.96, 5.776], [1.817, 7.825, 11.273], [10.445, 3.09, 5.545], [4.702, 3.563, 6.104], [8.58, 6.87, 12.872], [2.928, 2.137, 11.937], [1.188, 5.064, 10.892], [3.653, 0.864, 14.059], [6.598, 5.277, 11.838], [3.902, 2.391, 10.683], [5.03, 3.501, 10.979], [9.036, 0.816, 10.122], [7.493, 2.953, 5.97], [5.436, 3.893, 13.487], [6.005, 7.927, 12.396], [9.482, 8.779, 10.447], [0.765, 0.517, 17.857], [9.209, 6.753, 8.337], [0.376, 6.528, 6.518], [5.028, 0.92, 8.587], [7.656, 6.997, 10.384], [9.854, 1.72, 9.001], [5.696, 10.062, 8.087], [9.309, 6.097, 6.888], [1.32, 4.409, 7.5], [2.022, 8.528, 15.101], [7.657, 9.911, 21.748], [7.615, 8.51, 17.884], [2.404, 2.176, 23.514], [5.908, 3.547, 22.038], [5.814, 1.906, 15.675], [0.692, 8.594, 17.887], [4.159, 6.131, 23.141], [2.221, 8.586, 19.876], [2.407, 3.546, 22.04], [5.921, 9.794, 18.27], [9.406, 8.797, 22.041], [6.011, 8.541, 19.912], [5.91, 4.985, 23.564], [7.728, 7.191, 19.485], [0.617, 7.194, 19.392], [7.656, 7.385, 21.557], [0.659, 6.132, 23.141], [0.654, 7.384, 21.556], [9.407, 7.427, 23.514], [3.534, 5.4, 14.124], [4.278, 7.195, 19.469], [5.909, 10.236, 23.564], [2.207, 4.469, 18.128], [2.487, 0.711, 19.587], [9.35, 3.246, 19.879], [9.36, 0.742, 19.456], [2.404, 7.426, 23.516], [5.822, 0.768, 19.702], [2.406, 8.796, 22.042], [7.659, 6.132, 23.14], [4.152, 7.384, 21.558], [9.387, 5.999, 19.69], [0.657, 0.883, 23.138], [0.657, 9.91, 21.75], [0.63, 1.858, 19.433], [5.074, 6.645, 17.633], [2.393, 3.239, 19.847], [7.647, 5.932, 17.82], [0.653, 2.134, 21.554], [2.913, 8.375, 13.699], [7.468, 0.627, 17.808], [9.425, 9.916, 17.895], [9.421, 4.577, 18.154], [9.407, 10.235, 23.564], [4.151, 2.134, 21.555], [7.613, 1.909, 19.459], [0.659, 4.661, 21.751], [2.408, 10.234, 23.565], [0.582, 3.236, 17.989], [5.904, 2.177, 23.51], [4.159, 0.716, 17.665], [6.007, 4.644, 18.23], [2.41, 4.984, 23.566], [4.158, 0.883, 23.139], [9.404, 2.177, 23.51], [4.158, 4.66, 21.751], [5.905, 7.426, 23.512], [9.408, 3.548, 22.038], [5.986, 4.94, 16.146], [7.658, 0.883, 23.137], [4.156, 9.91, 21.751], [4.057, 8.855, 18.333], [5.938, 5.95, 19.821], [5.907, 8.798, 22.04], [4.181, 1.992, 19.364], [7.653, 2.136, 21.554], [5.784, 9.1, 16.199], [9.405, 5.744, 14.709], [9.408, 4.986, 23.564], [0.602, 5.77, 17.905], [7.658, 4.663, 21.748], [2.624, 6.058, 19.337], [5.893, 7.008, 14.563], [4.206, 3.6, 17.981], [7.45, 2.717, 12.024], [7.531, 8.289, 13.68], [1.103, 1.519, 13.993], [8.479, 4.442, 13.601], [10.141, 0.223, 14.248], [6.91, 9.913, 11.051], [5.941, 3.268, 19.869], [6.444, 7.098, 16.302], [4.802, 6.139, 12.798], [2.265, 7.08, 15.817], [2.316, 9.79, 18.222], [4.686, 3.773, 15.291], [9.417, 8.531, 19.815], [7.756, 1.867, 16.076], [7.63, 3.231, 17.866], [9.13, 0.166, 16.048], [8.248, 7.341, 15.437], [4.503, 0.247, 15.671], [2.685, 9.61, 16.176], [0.528, 8.953, 14.74]]}, "run_times": ["melt and quench of 2 cells with the learned potential PET-MAD, 64 runs (166 atoms): 2,144 to 5,477 s each on 4 vCPUs (AMD EPYC, Intel Xeon).", "r²SCAN relaxation, 127 runs (166 atoms): 121 to 1,001 s each on 16 vCPUs (AMD EPYC, Intel Xeon).", "HSE06 single point, 4 runs (166 atoms): 422 to 528 s each on 16 vCPUs (AMD EPYC)."]}